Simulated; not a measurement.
{"formula": "CaPtIn3", "space_group": "I4mm", "property": "electric field gradients and quadrupole couplings", "method": {"name": "r²SCAN", "program": "dft", "known_error": "These runs use's own PAW data, which differ from the ground state's."}, "notes": ["The gradients are for atoms at rest. Vzz is the tensor's principal value of largest size. A coupling is the size of eQVzz/h, for the isotope's tabulated quadrupole moment Q (Stone, IAEA, INDC(NDS)-0833, 2021). A site's number counts its element's sites in the structure's order.", "Spin–orbit coupling is left out, which can move the gradients at and beside Pt and In. In our tests it moved some heavy elements' by next to nothing, and Bi's in Bi₂Se₃ by over half.", "At Ca, In1 and In2, a coarser mesh of k-points may change the gradient by up to a quarter, or by 0.04 × 10²¹ V/m² where it is small.", "We haven't compared a gradient at Pt with measurement, so the known error doesn't cover it."], "values": {"sites": {"Ca": {"Vzz_1e21_V_per_m2": 2.85, "asymmetry": 0.0, "isotope": "43Ca", "quadrupole_coupling_size_MHz": 2.81, "highest_NQR_line_MHz": 0.602}, "Pt": {"Vzz_1e21_V_per_m2": -12.5, "asymmetry": 0.0, "Vzz_axis": "along c (towards a neighbouring In)"}, "In1": {"Vzz_1e21_V_per_m2": -13.2, "asymmetry": 0.0, "isotope": "115In", "quadrupole_coupling_size_MHz": 246, "highest_NQR_line_MHz": 40.9}, "In2": {"Vzz_1e21_V_per_m2": 6.97, "asymmetry": 0.15, "isotope": "115In", "quadrupole_coupling_size_MHz": 130, "highest_NQR_line_MHz": 21.7}}}, "structure": {"cell": {"a": 4.404, "c": 12.625}, "sites": [["Ca", "2a", 0, 0, 0], ["Pt", "2a", 0, 0, 0.4117], ["In", "2a", 0, 0, 0.6191], ["In", "4b", 0, 0.5, 0.2816]], "relaxed_in": "r²SCAN", "starting_structure": "a calculated one from the Open Quantum Materials Database"}, "ground_state": {"method": "r²SCAN", "program": "dft", "energy_above_hull_meV_per_atom": 93, "magnetic_order": "none"}, "notes_on_the_results": {"notes": ["By Löwdin's projections in the DFT code, Pt's d orbitals hold 9.16 electrons, and dxy + dx²−y² − (dxz + dyz)/2 − dz² is +0.02, with z along the axis of Vzz. These counts move charge from anions to cations, so they compare only between sites with like neighbours, and to about 0.03 electron. A positive imbalance makes Vzz more positive, but uneven p orbitals, which aren't counted, often outweigh it.", "The gradient at Pt is what is left of large parts that cancel."]}, "run_times": {"this_property": ["r²SCAN single point with electric field gradients (5 atoms, 3,200 k-points): 88 s on 4 vCPUs (Intel Xeon).", "r²SCAN single point with electric field gradients on a coarser k-mesh as a check (5 atoms, 1,600 k-points): 48 s on 4 vCPUs (Intel Xeon).", "r²SCAN single point (5 atoms, 800 k-points): 27 s on 4 vCPUs (Intel Xeon).", "Together these used 11 vCPU-minutes."]}}